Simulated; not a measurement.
{"formula": "CsSmS2", "space_group": "P6_3/mmc", "property": "Seebeck coefficient against doping and temperature", "of": {"carriers": "electrons"}, "method": {"name": "Boltzmann equation at a constant relaxation time, on r²SCAN's bands with spin–orbit coupling and without rVV10", "program": "VASP 6.6.1 and BoltzTraP2 26.3.1", "known_error": "In our only tests with gaps over 1 eV in r²SCAN, on three oxides and TiCoSb, whose gaps reach 2.2 eV, it fell short of all 14 measured coefficients, typically by a third. Our checks add no k-points between the lines that a note describes, so a value can occasionally be off by several times what they show, above all where many bands cross near an edge, as in a supercell."}, "notes": ["The bands are VASP's, with its own PAW files, since our DFT code can't give spin–orbit coupling with the PAW files that we made to hold 4f in the core. So their gap without the coupling can differ from the ground state's.", "Each mass is that of one parabolic band with as many electrons and the same conductivity or Seebeck coefficient.", "The values without an axis are for grains of all orientations side by side.", "While one sign of carrier conducts, the coefficient depends on how the relaxation time changes with energy, and not on its length. The second set of values has scattering in proportion to the density of states, which in doped crystals missed measurements by more, nearly always falling short, and sometimes had the wrong sign.", "The highest power factor is sought among the dopings of 10¹⁷ to 10²¹ per cm³ that give the coefficient the carriers' own sign, and leave the Fermi level within 0.5 eV of the gap.", "Doping only moves the Fermi level in the static crystal's bands, which is crude at 10²¹ per cm³. Phonon drag and polarons are left out, and whether the crystal can be so doped or so heated isn't calculated.", "The remaining notes are on the crystal's structure and ground state.", "Sm is calculated as trivalent, with its 4f electrons held in the core, so their moment and levels are left out. Its PAW file is pslibrary's, regenerated with an added f projector that was set by agreement with VASP.", "Sm's empty 4f level may really lie below the conduction band, and narrow the gap.", "The gap in r²SCAN+rVV10 is usually too narrow, unless a real 4f level lies inside it."], "structure": {"cell": {"a": 4.144, "c": 16.063}, "sites": [["Cs", "2c", "1/3", "2/3", 0.25], ["Sm", "2a", 0, 0, 0], ["S", "4f", "1/3", "2/3", 0.5934]], "relaxed_in": "r²SCAN+rVV10", "starting_structure": "a calculated one from the Open Quantum Materials Database"}, "values": {"net_doping_per_cm3": [1e+18, 1e+19, 1e+20, 1e+21], "seebeck_coefficient_microvolt_per_K": {"300 K": [-519, -323, -143, -39], "600 K": [-610, -413, -222, -75], "900 K": [-665, -467, -272, -107]}, "seebeck_coefficient_with_scattering_by_density_of_states_microvolt_per_K": {"300 K": [-473, -278, -106, -21], "600 K": [-561, -364, -176, -42], "900 K": [-612, -415, -222, -64]}, "seebeck_coefficient_by_axis_microvolt_per_K": {"a": {"300 K": [-519, -323, -143, -41], "600 K": [-611, -414, -223, -80], "900 K": [-668, -470, -276, -114]}, "c": {"300 K": [-518, -322, -142, -33], "600 K": [-608, -411, -219, -62], "900 K": [-656, -458, -263, -85]}}, "conductivity_over_relaxation_time_1e18_per_ohm_m_s": {"300 K": [0.053, 0.53, 5.3, 48], "600 K": [0.052, 0.52, 5.1, 47], "900 K": [0.05, 0.5, 4.9, 46]}, "conductivity_over_relaxation_time_by_axis_1e18_per_ohm_m_s": {"a": {"300 K": [0.057, 0.57, 5.6, 51], "600 K": [0.055, 0.55, 5.4, 51], "900 K": [0.054, 0.53, 5.3, 51]}, "c": {"300 K": [0.047, 0.47, 4.6, 41], "600 K": [0.045, 0.45, 4.5, 39], "900 K": [0.043, 0.43, 4.2, 36]}}, "fermi_level_above_the_conduction_band_bottom_eV": {"300 K": [-0.09, -0.03, 0.05, 0.28], "600 K": [-0.24, -0.12, 0.02, 0.27], "900 K": [-0.4, -0.22, -0.03, 0.25]}, "conductivity_mass_in_electron_masses": {"300 K": [0.53, 0.53, 0.54, 0.59], "600 K": [0.54, 0.55, 0.55, 0.6], "900 K": [0.56, 0.57, 0.57, 0.62]}, "seebeck_mass_in_electron_masses": {"300 K": [1.2, 1.2, 1.2, 1.3], "600 K": [1.2, 1.2, 1.2, 1.3], "900 K": [1.3, 1.3, 1.3, 1.3]}, "highest_power_factor_over_relaxation_time_1e10_W_per_m_K2_s": {"300 K": 11, "600 K": 30, "900 K": 54}, "doping_at_that_power_factor_per_cm3": {"300 K": 1e+20, "600 K": 4e+20, "900 K": 6e+20}, "seebeck_coefficient_at_that_power_factor_microvolt_per_K": {"300 K": -130, "600 K": -131, "900 K": -137}, "gap_of_these_bands_eV": 2.47}, "ground_state": {"method": "r²SCAN+rVV10", "program": "our DFT code", "energy_above_hull_meV_per_atom": 0, "magnetic_order_without_4f_moments": "none"}, "notes_on_the_results": {"notes": ["The bands have a gap of 2.47 eV, against a gap of 2.53 eV without spin–orbit coupling. The 4f electrons of Sm are held in the core. That leaves out their moments, which would scatter the carriers, and their levels, which may lie in the gap and trap them.", "The sums count the calculated bands' states within 1.2 eV of the band edges, with BoltzTraP2's limit on the Fermi function's argument (fd._FD_XMAX) set to 60. For the second set, our script finds the mean squared velocity at each energy in bins of 0.005 meV, on up to eight randomly shifted k-meshes.", "BoltzTraP2 interpolated the bands from 175 k-points that symmetry leaves distinct, and misses further points near the edges by about 3 meV. The crystal's lattice planes lie up to 16.1 Å apart, so each k-point near a band edge was put on a line of 12 across the zone, at right angles to those planes. As a check, the sums were repeated with lines of half as many, and with a Fourier series that is smoother from one line to the next, each time with other random shifts. That changes the given tables of Seebeck coefficients and conductivities by 5% or less, with a coefficient's size taken as at least 86 μV/K and at most 500."]}, "run_times": {"this_property": ["VASP, r²SCAN single point, 2 runs (8 atoms): 52 s (50 k-points, light settings) and 91 s (98 k-points) on 4 vCPUs (Intel Xeon).", "VASP, r²SCAN single point with band energies (8 atoms, 72 k-points, bands at 55 k-points): 3.6 min on 4 vCPUs (Intel Xeon).", "VASP, r²SCAN+SOC single point with band energies, 4 runs (8 atoms, 72 k-points): from 7.7 min (bands at 12 k-points) to 17 min (bands at 114 k-points) on 16 vCPUs, summing to 45 min.", "BoltzTraP2, band interpolation and Boltzmann transport, 3 runs (8 atoms, 8 bands): from 12 s to 13 s (both of those: 175 irreducible k-points) on 4 vCPUs (AMD EPYC), summing to 37 s.", "Together these used 12 vCPU-hours."]}}